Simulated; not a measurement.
{"formula": "KPtPaTe3", "space_group": "Cmcm", "property": "magnetic ground state among collinear orders", "method": {"name": "r²SCAN+rVV10", "program": "dft", "known_error": "On compounds of Ce, Yb and the actinides in our tests, it told rightly whether a magnet has a net moment or is an antiferromagnet in 29 of 41, and gave moments to 30 of 43 that have no magnetic order. Its competing phases and elements may have used any of our builds. Put on one zero, their energies agreed within 0.13 meV per atom in nine of ten, but about one magnetic run in fifty ended in another state."}, "notes": ["The values leave out spin–orbit coupling.", "Few compounds of Pa have been made, so a missing competing phase is likelier than usual.", "The ground state's two gaps alone don't show whether spin–orbit coupling has inverted the bands.", "Without spin–orbit coupling, a narrow gap in r²SCAN+rVV10 of a compound of Sb, Te, Hg or Tl can be too wide as well as too narrow.", "With spin–orbit coupling a gap in r²SCAN+rVV10 is usually too narrow, unless the bands are inverted, so it needn't be nearer the real one than the gap without."], "structure": {"cell": {"a": 4.232, "b": 15.841, "c": 10.871}, "sites": [["K", "4c", 0, 0.2469, 0.25], ["Pt", "4c", 0, 0.5254, 0.25], ["Pa", "4a", 0, 0, 0], ["Te", "4c", 0, 0.9219, 0.25], ["Te", "8f", 0, 0.3671, 0.5593]], "relaxed_in": "r²SCAN+rVV10", "starting_structure": "a calculated one from the Alexandria database"}, "values": {"magnetic_order": "none", "kind_of_order_is_decided_in_this_method": true, "net_moment_μB_per_formula_unit": 0.0}, "ground_state": {"method": "r²SCAN+rVV10", "program": "dft", "energy_above_hull_meV_per_atom": 35}, "notes_on_the_results": {"notes": ["No lower state came from starting with parallel or opposed spins."]}}